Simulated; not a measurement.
{"formula": "MgCuAgAu", "space_group": "F-43m", "property": "relaxed structure and formation energy", "method": {"name": "r²SCAN", "program": "dft", "known_error": "On alloys and other crystals with few anions or none in our tests, it missed measured formation enthalpies by 0.05 eV per atom and volumes by 1.5% on average. Its competing phases and elements may have used any of our builds. Put on one zero, their energies agreed within 0.13 meV per atom in nine of ten, but about one magnetic run in fifty ended in another state."}, "notes": ["A learned potential took the relaxation's first steps, and DFT finished it. No distortion of lower symmetry was looked for, except any that an order of spins or orbitals brings, so the crystal may be unstable against one.", "The values with spin–orbit coupling rest on a further run, with no atom moved. All the others leave it out.", "The hull is built from a list of measured and predicted phases of these elements, in the same method. Most of those were relaxed by a learned potential and then loosely by DFT, which in a few left the potential's cell as it was.", "In our tests the cohesive energies of 22 transition metals missed by 0.4 eV per atom on average, and a compound carries its elements' errors in proportion.", "The states at the Fermi level are averaged over about 0.1 eV.", "The formation energy is relative to hcp Mg, fcc Cu, fcc Ag and fcc Au.", "Our list of phases has no other structure of this formula, so none was compared."], "structure": {"cell": {"a": 6.323}, "sites": [["Mg", "4a", 0, 0, 0], ["Cu", "4b", 0.5, 0.5, 0.5], ["Ag", "4c", 0.25, 0.25, 0.25], ["Au", "4d", 0.75, 0.75, 0.75]], "relaxed_in": "r²SCAN", "before_relaxation": {"source": "a calculated one from the Alexandria database", "space_group": "F-43m", "cell": {"a": 6.41}, "sites": [["Mg", "4a", 0, 0, 0], ["Cu", "4b", 0.5, 0.5, 0.5], ["Ag", "4c", 0.25, 0.25, 0.25], ["Au", "4d", 0.75, 0.75, 0.75]]}}, "values": {"formation_energy_eV_per_atom": -0.214, "energy_above_hull_meV_per_atom": 91, "cohesive_energy_eV_per_atom": 3.19, "band_gap_eV": 0.0, "states_at_fermi_level_per_eV_per_atom": 0.28, "unenhanced_sommerfeld_coefficient_mJ_per_K2_per_mol_of_atoms": 0.67, "density_g_per_cm3": 10.32, "volume_Å3_per_atom": 15.8, "magnetic_order": "none", "formation_energy_with_spin_orbit_eV_per_atom": -0.221, "band_gap_with_spin_orbit_eV": 0.0, "states_at_fermi_level_with_spin_orbit_per_eV_per_atom": 0.29, "dimensions_of_bonding": 3, "is_polar": false, "nearest_neighbours_Å": {"Cu–Ag": 2.74, "Mg–Ag": 2.74, "Mg–Au": 2.74}, "neighbours": {"Mg": "4 Ag at 2.74 Å, 4 Au at 2.74 Å and 6 Cu at 3.16 Å", "Cu": "4 Ag at 2.74 Å, 4 Au at 2.74 Å and 6 Mg at 3.16 Å", "Ag": "4 Cu at 2.74 Å, 4 Mg at 2.74 Å and 6 Au at 3.16 Å", "Au": "4 Mg at 2.74 Å, 4 Cu at 2.74 Å and 6 Ag at 3.16 Å"}, "lowest_mixture_of_other_formulas": [{"formula": "MgAu", "space_group": "Pm-3m", "share_of_atoms": 0.5, "formation_energy_eV_per_atom": -0.61, "structure_is_from": "the Materials Project"}, {"formula": "Ag", "share_of_atoms": 0.25}, {"formula": "Cu", "share_of_atoms": 0.25}], "energy_above_that_mixture_meV_per_atom": 91}, "notes_on_the_results": {"notes": ["No lower state came from starting with parallel spins."]}, "run_times": {"relaxation_and_ground_state": ["The learned potential PET-MAD, first guess at the structure, which DFT may not use (4 atoms): 11 s on 4 vCPUs (Intel Xeon).", "r²SCAN single point, 4 runs (4 atoms): from 4 s to 7 s (both of those: 8×8×8 k-mesh, spin-polarised, light settings) on 4 vCPUs (AMD EPYC), summing to 23 s.", "r²SCAN relaxation, 2 runs (4 atoms): 7 s (9×9×9 k-mesh, 5 steps) and 20 s (15×15×15 k-mesh, 4 steps) on 4 vCPUs (AMD EPYC).", "r²SCAN single point with band energies (4 atoms, 9×9×9 k-mesh, bands at 132 k-points): 10 s on 4 vCPUs (AMD EPYC).", "r²SCAN single point with density of states (4 atoms, 13×13×13 k-mesh): 14 s on 4 vCPUs (AMD EPYC).", "r²SCAN+SOC single point with density of states (4 atoms, 13×13×13 k-mesh): 14 s on 16 vCPUs (AMD EPYC).", "Together these used 9.4 vCPU-minutes."]}}